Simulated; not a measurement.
{"material": "amorphous SiO₂/largely crystalline HfO₂ with an oxide layer of 50% La and 50% Nb, at 10.9×10¹⁴ cations/cm²", "family": "thinner and thicker dipole layers between amorphous silica and largely crystalline hafnia", "design": {"dopant": "La", "codopant": "Nb", "share": 50, "cations": 12}, "added_cations_1e14_per_cm2": {"La": 5.44, "Nb": 5.44}, "method": "Learned potentials made this structure. NEP89 quenched the two films, and PET-MAD relaxed them, and then, with every mass set to 25 u, melted the middle of the stack at 5000 K, held it at 3200 K for 4.5 ps, cooled it to 1400 K in 9 ps and then to 100 K, and relaxed it. r²SCAN at 500 eV (PAW, Γ point, dipole correction) then relaxed it for up to 12 steps, towards 0.12 eV/Å. Atoms tagged 0 stayed where the potentials put them, and those tagged 2 moved as one body. The undoped stacks' and crystalline oxides' values were calculated beforehand in the DFT code, with the same PAW files. A threshold shift is the vacuum step of a blank, which is the same stack with a layer of HfO₂, less this stack's. The blank's layer has as many cations as this one. What HSE06 adds to the blank is taken from a blank with eight. No cell was tested for whether bonds still join the silica to the hafnia.", "check_against_measurements": "At this dose the method failed its check. With La, Al and Y, mean shifts from the blank were 0.37 V off, where predicting no shift gives 0.29, though the three came out in the measured order. From the stack with no layer, which wasn't the check's zero, they were 0.20 V off. The measured values were interpolated or scaled from other doses, and the other elements and quantities are unchecked at this one. Measured with La alone, in other stacks: −55 mV for each 10¹⁴/cm² (Suarez-Segovia et al., IEEE Electron Device Letters), and −0.35 V from a cap of unknown dose (Sato et al., VLSI Symposium 2008). No measured shift was compared for Nb.", "limits": "There is no silicon channel, gate metal or fixed charge, and the layer was put at the interface by hand. The potentials have no explicit long-range electrostatics. PET-MAD's energies favour large dipoles more than r²SCAN's do, so it probably exaggerates differences between layers. The slab's free faces can set its gap. The melt's height is fixed by an assumed volume for each oxide, which the added thickness mostly repeats.", "note": "This is one small glass. Its step scatters from glass to glass by 0.6 to 1.2 V, depending on the layer, so only the mean of many is a prediction. A state's shares are as the DFT code divides it among the atoms, and another division would give other shares.", "zero_of_the_shifts": "The blank only adds HfO₂ to HfO₂, which should shift nothing, yet its vacuum step lies 0.41 ± 0.05 V from that of the stack with no layer, for an unknown cause. So the zero of these shifts is unsure by about that much, and those from the blank were mostly more negative than the measured ones.", "threshold_shift_of_all_cells_V": {"mean": -0.447, "standard_error": 0.075, "cells": 128, "mean_from_the_stack_with_no_layer": -0.037}, "r2SCAN": {"vacuum_step_hafnia_less_silica_eV": -2.825, "slab_gap_eV": 3.367, "highest_filled_state_shares": {"O": 0.95, "Si": 0.03, "Hf": 0.0, "La": 0.02, "Nb": 0.0}, "lowest_empty_state_shares": {"O": 0.38, "Si": 0.0, "Hf": 0.52, "La": 0.01, "Nb": 0.1}, "threshold_shift_V": 1.367, "largest_force_left_eV_per_angstrom": 0.101, "dopants": {"La": {"effective_coordination_number": 5.63, "oxygen_bond_angstrom": 2.45, "share_of_its_oxygens_on_Si": 0.45, "share_of_its_oxygens_on_Hf": 0.32}, "Nb": {"effective_coordination_number": 4.52, "oxygen_bond_angstrom": 1.903, "share_of_its_oxygens_on_Si": 0.37, "share_of_its_oxygens_on_Hf": 0.22}}, "Si_O_Si_bridges": 37, "oxygens_on_one_Si": 22, "O_O_bonds": 0}, "structure_from_the_learned_potentials": {"cell_angstrom": [10.5, 10.5, 31.0], "elements": "O O O O O O O O O Si O O Si Si O Si Si Si O O O O O O O Si O O O O O Si O O O O O O O O O O Si Si Si O Si O O O Si O O O Si Si O O Si Si Si O Si O Si Si O O Si O Si Si O Hf O O O O O O O Hf Hf O O O Hf Hf O Hf O O O Hf Hf O Hf O O O Hf O O O O O O Hf O O O O Hf O O Hf O Hf Hf O O O O Hf O Hf O O O O O Hf O Hf Hf O Hf Hf O Hf O Hf O O O O La O O O O La O La O O O O Nb La La O O O O O O O Nb Nb Nb Nb O O O Nb O O O La", "tags": "100100010010101110101101110110001101111000110010000000101110111110110000222121121221112121122211111112121211212221111122122112111222221221222122111111111111111111111111111111111111", "positions_angstrom": [[4.482, 2.082, 8.865], [7.977, 2.748, 6.821], [0.426, 9.484, 7.403], [1.087, 2.638, 18.375], [2.584, 2.646, 5.693], [4.185, 0.449, 6.154], [9.515, 9.741, 5.216], [1.918, 5.977, 9.958], [2.039, 4.202, 7.719], [7.746, 1.691, 8.016], [5.339, 1.477, 11.277], [6.371, 1.012, 7.559], [3.076, 1.355, 9.215], [0.568, 9.525, 5.776], [3.641, 2.652, 18.911], [5.319, 5.15, 9.624], [2.504, 7.253, 10.867], [9.56, 9.828, 8.191], [5.725, 9.4, 10.775], [1.297, 8.131, 5.279], [8.425, 6.117, 10.138], [3.456, 10.402, 9.792], [8.597, 4.931, 5.579], [7.482, 6.939, 12.564], [7.19, 2.2, 9.496], [4.55, 7.68, 17.495], [0.085, 3.268, 6.191], [9.994, 6.679, 13.683], [5.887, 6.222, 10.72], [8.351, 9.051, 7.435], [9.152, 0.88, 8.021], [5.559, 10.349, 6.812], [1.759, 6.694, 15.439], [4.438, 10.437, 13.474], [2.138, 6.81, 7.455], [2.176, 2.138, 10.29], [9.745, 9.478, 9.754], [0.784, 0.271, 11.533], [5.402, 6.361, 17.991], [9.245, 4.48, 8.163], [2.243, 1.184, 7.845], [7.773, 6.522, 7.53], [3.123, 0.778, 13.987], [2.372, 3.622, 18.577], [9.147, 3.828, 6.655], [1.614, 5.299, 5.396], [5.618, 2.41, 10.0], [8.038, 7.598, 5.193], [1.598, 0.23, 5.443], [6.657, 4.666, 8.79], [1.607, 3.85, 6.201], [4.051, 5.562, 8.713], [10.165, 6.702, 6.559], [6.602, 9.758, 5.672], [1.41, 1.769, 11.673], [1.216, 6.734, 6.12], [2.582, 1.826, 12.868], [2.974, 7.391, 17.847], [4.566, 9.236, 9.59], [2.69, 1.112, 6.276], [7.376, 5.856, 11.383], [3.17, 6.934, 12.302], [0.069, 9.357, 11.172], [3.681, 7.926, 9.915], [0.36, 6.012, 14.839], [8.066, 5.465, 8.711], [5.073, 3.839, 10.526], [9.503, 9.01, 12.359], [8.619, 6.443, 6.157], [5.19, 9.317, 8.044], [2.451, 5.576, 8.467], [8.099, 9.102, 5.823], [5.415, 3.892, 23.989], [3.945, 7.392, 25.376], [2.649, 2.145, 25.752], [2.041, 4.411, 19.984], [5.092, 9.142, 25.802], [4.588, 4.302, 20.764], [6.809, 5.685, 21.989], [7.944, 3.893, 23.799], [7.582, 7.17, 15.257], [6.531, 5.642, 24.28], [1.281, 2.145, 24.277], [6.741, 2.134, 22.022], [9.356, 5.622, 21.99], [7.84, 9.977, 17.292], [1.282, 9.144, 24.274], [0.307, 5.668, 20.51], [10.343, 2.142, 25.803], [2.87, 0.437, 21.598], [4.485, 7.062, 20.678], [2.65, 9.147, 25.749], [2.648, 5.648, 25.75], [3.945, 0.392, 25.379], [8.246, 3.829, 21.632], [7.858, 3.844, 15.261], [2.879, 3.775, 21.738], [9.262, 1.949, 21.692], [7.734, 5.262, 17.515], [5.288, 3.652, 16.57], [5.44, 9.046, 20.485], [2.695, 7.394, 23.792], [9.373, 9.103, 21.896], [5.09, 5.641, 25.802], [1.477, 0.279, 20.073], [7.899, 5.645, 25.756], [9.878, 3.859, 20.303], [5.407, 2.39, 20.359], [0.165, 3.894, 23.99], [0.251, 8.305, 18.002], [0.166, 7.394, 23.989], [10.343, 9.144, 25.802], [9.196, 7.393, 25.382], [1.499, 2.218, 21.882], [3.998, 9.211, 21.913], [5.886, 5.712, 19.965], [1.78, 5.638, 22.146], [0.253, 9.02, 20.337], [3.944, 3.891, 25.38], [7.945, 0.394, 23.797], [6.948, 7.508, 20.011], [7.901, 2.146, 25.757], [7.946, 7.392, 23.798], [0.038, 1.888, 20.007], [4.034, 2.116, 21.91], [6.532, 2.144, 24.282], [1.5, 9.157, 22.094], [1.578, 7.418, 20.217], [0.35, 5.576, 18.465], [2.695, 0.394, 23.793], [5.417, 0.394, 23.99], [9.198, 0.392, 25.381], [0.166, 0.394, 23.986], [1.28, 5.645, 24.276], [2.848, 7.516, 21.736], [5.092, 2.143, 25.806], [6.533, 9.143, 24.279], [8.188, 0.245, 21.745], [5.419, 7.393, 23.989], [9.195, 3.893, 25.383], [7.9, 9.146, 25.755], [8.176, 7.332, 21.685], [2.692, 3.894, 23.795], [10.342, 5.644, 25.804], [9.542, 7.315, 20.116], [5.15, 5.485, 14.758], [3.691, 0.588, 17.682], [10.038, 6.248, 16.268], [7.595, 4.399, 11.982], [6.088, 1.639, 18.408], [3.461, 1.619, 15.35], [8.366, 7.598, 17.382], [6.96, 3.883, 20.044], [9.731, 3.816, 16.888], [1.464, 0.004, 17.006], [9.628, 9.072, 15.244], [0.271, 2.796, 12.049], [10.116, 1.592, 15.367], [8.512, 8.054, 13.771], [3.267, 4.079, 15.167], [4.923, 7.557, 13.72], [9.031, 2.112, 18.416], [6.926, 0.043, 20.175], [0.62, 4.414, 14.779], [4.686, 8.155, 15.982], [1.221, 8.244, 11.026], [1.866, 10.259, 14.271], [7.518, 1.076, 12.704], [1.236, 6.864, 17.404], [6.511, 4.856, 16.055], [6.07, 0.071, 12.334], [0.42, 10.466, 15.507], [6.77, 9.06, 22.169], [4.361, 0.411, 20.13], [2.495, 4.559, 17.272], [7.729, 0.759, 18.515], [9.402, 0.104, 19.837], [4.924, 8.974, 18.464], [6.847, 9.152, 13.495], [8.862, 2.977, 13.133]]}, "structure_after_r2SCAN": {"cell_angstrom": [10.5, 10.5, 31.0], "elements": "O O O O O O O O O Si O O Si Si O Si Si Si O O O O O O O Si O O O O O Si O O O O O O O O O O Si Si Si O Si O O O Si O O O Si Si O O Si Si Si O Si O Si Si O O Si O Si Si O Hf O O O O O O O Hf Hf O O O Hf Hf O Hf O O O Hf Hf O Hf O O O Hf O O O O O O Hf O O O O Hf O O Hf O Hf Hf O O O O Hf O Hf O O O O O Hf O Hf Hf O Hf Hf O Hf O Hf O O O O La O O O O La O La O O O O Nb La La O O O O O O O Nb Nb Nb Nb O O O Nb O O O La", "tags": "100100010010101110101101110110001101111000110010000000101110111110110000222121121221112121122211111112121211212221111122122112111222221221222122111111111111111111111111111111111111", "positions_angstrom": [[4.525, 2.046, 8.874], [7.977, 2.748, 6.821], [0.426, 9.484, 7.403], [0.727, 2.174, 17.998], [2.584, 2.646, 5.693], [4.185, 0.449, 6.154], [9.515, 9.741, 5.216], [1.866, 5.968, 9.931], [2.039, 4.202, 7.719], [7.746, 1.691, 8.016], [5.326, 1.492, 11.348], [6.371, 1.012, 7.559], [3.108, 1.343, 9.189], [0.568, 9.525, 5.776], [3.3, 2.127, 18.55], [5.306, 5.12, 9.604], [2.447, 7.245, 10.817], [9.56, 9.828, 8.191], [5.774, 9.326, 10.641], [1.297, 8.131, 5.279], [8.424, 6.132, 10.124], [3.463, 10.394, 9.798], [8.597, 4.931, 5.579], [7.356, 7.086, 12.389], [7.187, 2.198, 9.506], [4.267, 7.25, 17.111], [0.085, 3.268, 6.191], [9.792, 6.559, 13.44], [5.837, 6.219, 10.68], [8.351, 9.051, 7.435], [9.152, 0.88, 8.021], [5.559, 10.349, 6.812], [1.49, 6.341, 15.196], [4.392, 10.231, 13.172], [2.138, 6.81, 7.455], [2.225, 2.174, 10.228], [9.699, 9.438, 9.745], [0.718, 0.324, 11.41], [5.122, 5.907, 17.521], [9.245, 4.48, 8.163], [2.243, 1.184, 7.845], [7.773, 6.522, 7.53], [3.088, 0.53, 13.702], [2.05, 3.099, 18.178], [9.147, 3.828, 6.655], [1.614, 5.299, 5.396], [5.62, 2.388, 10.038], [8.038, 7.598, 5.193], [1.598, 0.23, 5.443], [6.657, 4.666, 8.79], [1.607, 3.85, 6.201], [4.051, 5.562, 8.713], [10.165, 6.702, 6.559], [6.602, 9.758, 5.672], [1.383, 1.797, 11.545], [1.216, 6.734, 6.12], [2.517, 1.77, 12.784], [2.721, 6.927, 17.528], [4.53, 9.204, 9.54], [2.69, 1.112, 6.276], [7.339, 5.897, 11.326], [3.111, 6.841, 12.222], [0.041, 9.371, 11.144], [3.64, 7.913, 9.883], [0.069, 5.757, 14.564], [8.066, 5.465, 8.711], [5.059, 3.824, 10.525], [9.528, 9.038, 12.377], [8.619, 6.443, 6.157], [5.19, 9.317, 8.044], [2.451, 5.576, 8.467], [8.099, 9.102, 5.823], [5.023, 3.362, 23.573], [3.553, 6.863, 24.96], [2.258, 1.616, 25.336], [1.7, 3.9, 19.586], [4.7, 8.612, 25.386], [4.236, 3.807, 20.377], [6.438, 5.165, 21.572], [7.552, 3.364, 23.383], [7.413, 7.029, 15.037], [6.14, 5.112, 23.864], [0.889, 1.616, 23.861], [6.374, 1.623, 21.639], [8.985, 5.091, 21.608], [7.352, 9.515, 16.877], [0.89, 8.614, 23.858], [-0.045, 5.134, 20.123], [9.951, 1.612, 25.387], [2.501, -0.076, 21.184], [4.15, 6.551, 20.273], [2.258, 8.617, 25.333], [2.256, 5.119, 25.334], [3.553, -0.137, 24.963], [7.878, 3.31, 21.213], [7.603, 3.504, 14.979], [2.513, 3.252, 21.33], [8.887, 1.427, 21.24], [7.459, 4.872, 17.277], [5.014, 3.264, 16.236], [5.083, 8.551, 20.121], [2.303, 6.864, 23.376], [9.0, 8.593, 21.487], [4.698, 5.112, 25.386], [1.068, -0.214, 19.724], [7.507, 5.116, 25.34], [9.5, 3.356, 19.878], [5.029, 1.889, 19.962], [-0.227, 3.365, 23.574], [-0.026, 7.955, 17.769], [-0.226, 6.865, 23.573], [9.951, 8.614, 25.386], [8.804, 6.864, 24.966], [1.136, 1.711, 21.518], [3.615, 8.687, 21.524], [5.544, 5.203, 19.543], [1.404, 5.115, 21.749], [-0.088, 8.515, 19.92], [3.552, 3.362, 24.964], [7.553, -0.136, 23.381], [6.616, 6.992, 19.619], [7.509, 1.616, 25.341], [7.554, 6.863, 23.382], [-0.346, 1.369, 19.54], [3.662, 1.602, 21.516], [6.14, 1.615, 23.866], [1.135, 8.608, 21.694], [1.243, 6.891, 19.802], [0.06, 5.134, 18.096], [2.303, -0.135, 23.377], [5.025, -0.135, 23.574], [8.806, -0.137, 24.964], [-0.226, -0.136, 23.57], [0.888, 5.116, 23.86], [2.497, 6.986, 21.317], [4.7, 1.613, 25.39], [6.141, 8.614, 23.863], [7.823, -0.274, 21.33], [5.027, 6.863, 23.573], [8.803, 3.364, 24.967], [7.509, 8.617, 25.339], [7.827, 6.811, 21.282], [2.3, 3.365, 23.379], [9.95, 5.115, 25.388], [9.201, 6.783, 19.748], [4.96, 5.218, 14.51], [3.635, 0.087, 17.175], [9.751, 5.963, 15.993], [7.529, 4.468, 11.981], [5.751, 1.182, 18.049], [3.389, 1.296, 15.116], [8.068, 7.188, 17.207], [6.599, 3.361, 19.639], [9.471, 3.446, 16.548], [1.356, -0.338, 16.677], [9.544, 8.865, 15.16], [0.298, 2.89, 11.854], [10.074, 1.355, 15.049], [8.43, 8.035, 13.7], [3.064, 3.755, 14.767], [4.945, 7.4, 13.457], [8.711, 1.597, 17.96], [6.561, -0.46, 19.777], [0.213, 4.152, 14.441], [4.351, 7.911, 15.667], [1.213, 8.278, 11.008], [1.828, 10.002, 13.922], [7.73, 0.854, 12.2], [0.946, 6.497, 17.132], [6.23, 4.486, 15.792], [6.182, -0.041, 12.133], [0.373, 10.222, 15.156], [6.406, 8.539, 21.777], [4.008, -0.114, 19.758], [2.2, 4.04, 16.886], [7.385, 0.268, 18.113], [9.01, -0.434, 19.387], [4.698, 8.47, 18.123], [6.834, 9.229, 13.529], [8.836, 2.879, 12.854]]}, "run_times": ["melt and quench of 2 cells with the learned potential PET-MAD, 64 runs (180 atoms): 2,250 to 5,180 s each on 4 vCPUs (AMD EPYC, Intel Xeon).", "r²SCAN relaxation, 128 runs (180 atoms): 137 to 967 s each on 16 vCPUs (AMD EPYC, Intel Xeon).", "HSE06 single point, 4 runs (180 atoms): 591 to 1,078 s each on 16 vCPUs (AMD EPYC, Intel Xeon)."]}